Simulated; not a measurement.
{"formula": "BaMg(CO3)2", "space_group": "R-3c", "property": "refractive index and optical absorption", "method": {"name": "r²SCAN by independent particles, moved to HSE06's gap, without excitons, local fields, phonons or spin–orbit coupling", "program": "dft", "known_error": "In our tests on 54 crystals with direct gaps over 1.2 eV, it missed the refractive index measured below the gap by 3% on average, while Abbe numbers were about a quarter too high, and absorption near the edge was often only half the measured."}, "notes": ["Local fields, which are strong in a molecule or a molecular ion, would lower the index most along its bonds, and can halve the birefringence, though they hardly changed a carbonate's.", "The onsets share the error of HSE06's gap. In our tests on 19 crystals other than halides to which it gave over 6 eV, HSE06 missed the measured gap, mostly an edge of absorption, by 0.65 eV on average, and was usually too narrow.", "The remaining notes are on the crystal's structure and ground state.", "The gap in r²SCAN is typically 20 to 30% too narrow, by our tests."], "structure": {"cell": {"a": 5.025, "c": 33.491}, "sites": [["Ba", "6a", 0, 0, 0.25], ["Mg", "6b", 0, 0, 0], ["C", "12c", 0, 0, 0.1306], ["O", "36f", 0.0418, 0.482, 0.2962]], "relaxed_in": "r²SCAN", "starting_structure": "a calculated one from the Materials Project"}, "values": {"refractive_index_at_long_wavelengths": 1.64, "electronic_permittivity": 2.7, "refractive_index_at_589_nm": 1.66, "refractive_index_at_589_nm_by_polarisation": {"across c": 1.71, "along c": 1.54}, "birefringence_at_long_wavelengths": 0.161, "birefringence_at_589_nm": 0.168, "abbe_number": 69, "onset_of_direct_absorption_at_1_per_μm_eV": 7.26, "onset_above_band_gap_eV": 0.98, "onset_of_direct_absorption_at_10_per_μm_eV": 7.98, "direct_absorption_at_589_nm_per_μm": 0, "efficiency_of_an_ideal_solar_cell_0.5_μm_thick_by_direct_absorption_percent": 0.0}, "measured": ["Measured: refractive index 1.519 (at 589 nm, along c, 298 K, immersion).", "Measured: refractive index 1.694 (at 589 nm, in the basal plane, 298 K, immersion)."], "ground_state": {"method": "r²SCAN", "program": "dft", "energy_above_hull_meV_per_atom": 1, "magnetic_order": "none"}, "notes_on_the_results": {"notes": ["Every transition is moved up by 1.29 eV, which makes the least direct gap 6.28 eV, as in HSE06. That is also its band gap.", "The transition across r²SCAN's least direct gap, at Γ, is forbidden or nearly so: its Kane energy 2|p|²/m is under 0.01 eV. The first transition at that point whose mean Kane energy is 1 eV or more lies 1.23 eV higher.", "Direct absorption that is under 1 per μm, but can still matter in a thick piece, begins at the least direct gap of 6.28 eV.", "Some polarisation reaches 1 per μm at 7.19 eV, and at 7.93 eV all of them do, a spread of 0.74 eV. By axis, it is first reached at 7.19 eV across c and 7.93 eV along c.", "Up to 13 eV, the mean ε₂, smoothed, has peaks of 4.1 at 9.1 eV, 4.2 at 9.7 eV and 2.3 at 12.1 eV."]}, "run_times": {"this_property": ["HSE06 single point (20 atoms, 25 k-points): 11 s on 16 vCPUs (AMD EPYC).", "r²SCAN single point with independent-particle optics, 2 runs (20 atoms, 100 k-points): 21 s (1 k-point for the optics, 46 empty bands) and 5.1 min (66 empty bands) on 4 vCPUs.", "Together these used 25 vCPU-minutes."]}}